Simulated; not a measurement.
{"formula": "TmCo5P3", "space_group": "Pnma", "property": "relaxed structure and formation energy", "method": {"name": "r²SCAN", "program": "our DFT code", "known_error": "On magnetic metals in our tests, it missed measured formation enthalpies by 0.08 eV per atom and volumes by 2% on average. Its competing phases and elements may have used any of our builds. Put on one zero, their energies agreed within 0.13 meV per atom in nine of ten, but about one magnetic run in fifty ended in another state."}, "notes": ["A learned potential took the relaxation's first steps, and DFT finished it. No distortion of lower symmetry was looked for, except any that an order of spins or orbitals brings, so the crystal may be unstable against one.", "The hull is built from a list of measured and predicted phases of these elements, in the same method. Most of those were relaxed by a learned potential and then loosely by DFT, which in a few left the potential's cell as it was.", "The states at the Fermi level are averaged over about 0.1 eV.", "A label such as Co1 counts that element's sites, in the structure's order.", "Tm is calculated as trivalent, with its 4f electrons held in the core, so their moment and levels are left out. Its PAW file is pslibrary's, regenerated with an added f projector that was set by agreement with VASP.", "Holding 4f in the core leaves false steps in formation energy from one lanthanide to the next. The energy above the hull mostly cancels these steps. r²SCAN puts the magnetic metals Cr, Fe and Co too low in energy beside many of their compounds, so one that has been made can seem unstable, most of all where that element is among its competing phases. In our tests, the formation energies of CoSb, Co₂P, Zr₂Co, HfCo₂, FeGe, FeSi and Cr₃Si lay about 0.1 to 0.2 eV per atom above measured ones, but those of Pt's alloys with Cr or Fe (CrPt₃, FePt, FePt₃ and Fe₃Pt) lay about as far below. A frozen 4f shell overstates the lanthanides' contraction.", "r²SCAN can give a metal moments that are too large, or that the real one lacks, and can choose the wrong order."], "caution": "Some of these results are doubtful; see the notes after them.", "values": {"formation_energy_eV_per_atom": -0.797, "energy_above_hull_meV_per_atom": 0, "band_gap_eV": 0.0, "states_at_fermi_level_per_eV_per_atom": 0.38, "unenhanced_sommerfeld_coefficient_mJ_per_K2_per_mol_of_atoms": 0.9, "density_g_per_cm3": 8.66, "volume_Å3_per_atom": 11.86, "magnetic_order_without_4f_moments": "antiferromagnetic", "kind_of_order_is_decided_in_this_method": false, "net_moment_without_4f_moments_μB_per_formula_unit": 0.0, "dimensions_of_bonding": 3, "is_polar": false, "nearest_neighbours_Å": {"Co–P": 2.14, "Tm–P": 2.75}, "neighbours": {"Tm": "6 P (2 at 2.75, 2 at 2.80 and 2 at 2.81 Å), 11 Co at 2.85 to 3.20 Å and 2 Tm at 3.63 Å [TmP₆ trigonal prism; 2 more P at 3.61 to 3.70 Å]", "Co1 and Co2": "4 P at 2.14 to 2.32 Å, 5 Co at 2.51 to 2.74 Å and 3 Tm at 2.95 to 3.08 Å [CoP₄ tetrahedron, angles 103 to 112°]", "Co3": "4 P (1 at 2.14, 1 at 2.16 and 2 at 2.22 Å), 7 Co at 2.49 to 2.72 Å and 1 Tm at 2.91 Å [CoP₄ tetrahedron, angles 98 to 114°]", "Co4": "4 P (1 at 2.26, 1 at 2.27 and 2 at 2.30 Å), 5 Co (1 at 2.55, 2 at 2.63 and 2 at 2.68 Å) and 3 Tm (2 at 2.85 and 1 at 3.06 Å) [CoP₄ tetrahedron, angles 104 to 113°]", "Co5": "5 P (1 at 2.21, 2 at 2.45 and 2 at 2.57 Å), 8 Co at 2.58 to 2.74 Å and 1 Tm at 3.20 Å", "P1": "7 Co (5 at 2.14 to 2.23 and 2 at 2.57 Å) and 2 Tm at 2.80 Å", "P2 and P3": "7 Co at 2.14 to 2.45 Å and 2 Tm at 2.75 to 2.81 Å"}, "lowest_mixture_of_other_formulas": [{"formula": "Tm2Co12P7", "space_group": "P-6", "share_of_atoms": 0.636, "formation_energy_eV_per_atom": -0.748, "structure_is_from": "the Materials Project"}, {"formula": "Tm5Co19P12", "space_group": "P-62m", "share_of_atoms": 0.364, "formation_energy_eV_per_atom": -0.861, "structure_is_from": "the Materials Project"}], "energy_above_that_mixture_meV_per_atom": -8}, "structure": {"cell": {"a": 11.606, "b": 3.628, "c": 10.138}, "sites": [["Tm", "4c", 0.2021, 0.25, 0.0814], ["Co", "4c", 0.1758, 0.25, 0.779], ["Co", "4c", 0.1982, 0.25, 0.3829], ["Co", "4c", 0.4322, 0.25, 0.9669], ["Co", "4c", 0.4869, 0.25, 0.593], ["Co", "4c", 0.4922, 0.25, 0.2136], ["P", "4c", 0.1136, 0.25, 0.5808], ["P", "4c", 0.3673, 0.25, 0.7696], ["P", "4c", 0.3913, 0.25, 0.3984]], "relaxed_in": "r²SCAN", "before_relaxation": {"source": "a calculated one from the Materials Project", "space_group": "Pnma", "cell": {"a": 11.606, "b": 3.617, "c": 10.144}, "sites": [["Tm", "4c", 0.2017, 0.25, 0.0813], ["Co", "4c", 0.1753, 0.25, 0.7779], ["Co", "4c", 0.1991, 0.25, 0.3824], ["Co", "4c", 0.4329, 0.25, 0.9661], ["Co", "4c", 0.4867, 0.25, 0.5942], ["Co", "4c", 0.4896, 0.25, 0.2121], ["P", "4c", 0.1144, 0.25, 0.5796], ["P", "4c", 0.3666, 0.25, 0.7691], ["P", "4c", 0.392, 0.25, 0.399]]}}, "notes_on_the_results": {"notes": ["Through its 6 P, Tm shares faces with 2 Tm, edges with 12 Co, and corners with 18 Co. Through their 4 P, Co1, Co2 and Co4 each share edges with 3 Tm and 5 Co, and corners with 2 Tm and 14 Co (Co–P–Co 103 to 148°). Through its 4 P, Co3 shares edges with 1 Tm and 7 Co, and corners with 6 Tm and 10 Co (Co–P–Co 103 to 137°). Through its 5 P, Co5 shares edges with 2 Tm and 10 Co, and corners with 6 Tm and 10 Co (Co–P–Co 118 to 141°).", "The formation energy is relative to hcp Tm (taken without spin, though weak 5d moments would lower that metal by about 25 meV per atom in r²SCAN with 4f frozen), ferromagnetic fcc Co (lower in r²SCAN than its usual form) and black P (measured enthalpies usually start from red P or else from white P, which lies higher).", "Learned potentials relaxed some other structures of this formula and put them higher, and DFT didn't calculate them. The nearest is in space group Cmcm, and is estimated to lie about 95 meV per atom higher.", "The relaxed crystal is itself among the listed phases, one from the Materials Project, and the Materials Project or the COD lists a sample in its space group.", "The magnetic order is undecided, since the lowest states are too close to rank with confidence."]}, "run_times": {"relaxation_and_ground_state": ["The learned potential PET-OMat, first guess at the structure, which DFT may not use (36 atoms): 10 s on 4 vCPUs (Intel Xeon).", "Our DFT code, r²SCAN single point (36 atoms, 24 k-points, spin-polarised): 81 s on 4 vCPUs (Intel Xeon).", "Our DFT code, r²SCAN single point, 65 runs: from 11 s (36 atoms, 108 k-points, light settings) to 5.8 min (36 atoms, 240 k-points, spin-polarised) on 16 vCPUs, summing to 83 min.", "Our DFT code, r²SCAN relaxation, 3 runs (36 atoms, 96 k-points, spin-polarised, 5 steps): 59 to 97 s each on 16 vCPUs (AMD EPYC), summing to 4.2 min.", "Our DFT code, r²SCAN single point, with its SCF unconverged (36 atoms, 108 k-points, spin-polarised, light settings): 10 min on 16 vCPUs (AMD EPYC).", "Our DFT code, r²SCAN single point (36 atoms, 108 k-points, spin-polarised, light settings): 10 min on 32 vCPUs (Intel Xeon).", "Our DFT code, r²SCAN single point with band energies (36 atoms, 240 k-points, bands at 132 k-points, spin-polarised): 2.6 min on 16 vCPUs (AMD EPYC).", "Together these used 32 vCPU-hours."]}}